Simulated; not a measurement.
{"formula": "Ca3Mg2Cu2As4", "space_group": "P-3m1", "property": "Seebeck coefficient against doping and temperature", "of": {"carriers": "electrons"}, "method": {"name": "Boltzmann equation at a constant relaxation time, on r²SCAN's bands with spin–orbit coupling", "program": "The DFT code and BoltzTraP2 26.3.1", "known_error": "In our tests on 18 doped crystals with gaps under 1 eV in r²SCAN, it missed 76 measured coefficients by 24 μV/K in the median, and nine in ten by under 100. Our checks add no k-points between the lines that a note describes, so a value can occasionally be off by several times what they show, above all where many bands cross near an edge, as in a supercell."}, "notes": ["The undoped values hang on the gap, and the coefficient above all on the assumption that electrons and holes have the same relaxation time. At 300 K they hold only for a perfect crystal, since a real one's defects can outnumber so few carriers.", "Each mass is that of one parabolic band with as many electrons and the same conductivity or Seebeck coefficient. Those are of the electrons alone, and count the undoped crystal's own among them.", "While one sign of carrier conducts, the coefficient depends on how the relaxation time changes with energy, and not on its length. The second set of values has scattering in proportion to the density of states, which in doped crystals missed measurements by more, nearly always falling short, and sometimes had the wrong sign.", "Doping only moves the Fermi level in the static crystal's bands, which is crude at 10²¹ per cm³. Phonon drag and polarons are left out, and whether the crystal can be so doped or so heated isn't calculated."], "caution": "Some of these results are doubtful; see the notes after them.", "values": {"net_doping_per_cm3": [1e+18, 1e+19, 1e+20, 1e+21], "seebeck_coefficient_microvolt_per_K": {"300 K": [-542, -344, -156, -60], "600 K": [-396, -436, -249, -112], "900 K": [58, -278, -313, -153]}, "seebeck_coefficient_with_scattering_by_density_of_states_microvolt_per_K": {"300 K": [-502, -305, -119, -8], "600 K": [81, -363, -186, -38], "900 K": [315, 142, -219, -76]}, "seebeck_coefficient_by_axis_microvolt_per_K": {"a": {"300 K": [-542, -345, -157, -58], "600 K": [-383, -435, -247, -110], "900 K": [75, -264, -311, -152]}, "c": {"300 K": [-535, -337, -143, -84], "600 K": [-623, -453, -266, -124], "900 K": [-533, -505, -334, -162]}}, "conductivity_over_relaxation_time_1e18_per_ohm_m_s": {"300 K": [0.056, 0.56, 5.2, 36], "600 K": [0.063, 0.46, 4.4, 34], "900 K": [0.48, 0.57, 3.8, 32]}, "conductivity_over_relaxation_time_by_axis_1e18_per_ohm_m_s": {"a": {"300 K": [0.079, 0.78, 7.4, 49], "600 K": [0.089, 0.64, 6.1, 47], "900 K": [0.71, 0.81, 5.3, 45]}, "c": {"300 K": [0.011, 0.11, 0.97, 9.1], "600 K": [0.01, 0.088, 0.84, 8.2], "900 K": [0.04, 0.093, 0.8, 7.5]}}, "undoped_seebeck_coefficient_microvolt_per_K": {"300 K": 227, "600 K": 136, "900 K": 103}, "undoped_seebeck_coefficient_with_scattering_by_density_of_states_microvolt_per_K": {"300 K": 780, "600 K": 428, "900 K": 321}, "undoped_seebeck_coefficient_by_axis_microvolt_per_K": {"a": {"300 K": 256, "600 K": 154, "900 K": 119}, "c": {"300 K": -778, "600 K": -598, "900 K": -528}}, "undoped_conductivity_over_relaxation_time_1e18_per_ohm_m_s": {"300 K": 0.00011, "600 K": 0.05, "900 K": 0.5}, "undoped_conductivity_over_relaxation_time_by_axis_1e18_per_ohm_m_s": {"a": {"300 K": 0.00016, "600 K": 0.074, "900 K": 0.73}, "c": {"300 K": 9.2e-06, "600 K": 0.0037, "900 K": 0.036}}, "undoped_carriers_of_each_sign_per_cm3": {"300 K": 700000000000000.0, "600 K": 3.8e+17, "900 K": 4.1e+18}, "fermi_level_above_the_conduction_band_bottom_eV": {"300 K": [-0.1, -0.04, 0.03, 0.2], "600 K": [-0.26, -0.14, -0.02, 0.17], "900 K": [-0.33, -0.26, -0.09, 0.14]}, "conductivity_mass_in_electron_masses": {"300 K": [0.5, 0.51, 0.54, 0.79], "600 K": [0.62, 0.62, 0.64, 0.82], "900 K": [0.73, 0.73, 0.75, 0.88]}, "seebeck_mass_in_electron_masses": {"300 K": [1.5, 1.4, 1.4, 2.1], "600 K": [1.5, 1.5, 1.6, 2.1], "900 K": [1.8, 1.8, 1.8, 2.1]}, "highest_power_factor_over_relaxation_time_1e10_W_per_m_K2_s": {"300 K": 13, "600 K": 43, "900 K": 76}, "doping_at_that_power_factor_per_cm3": {"300 K": 1e+21, "600 K": 1e+21, "900 K": 1e+21}, "seebeck_coefficient_at_that_power_factor_microvolt_per_K": {"300 K": -60, "600 K": -112, "900 K": -153}, "with_a_coefficient_of_at_least_100_microvolt_per_K": {"highest_power_factor_over_relaxation_time_1e10_W_per_m_K2_s": {"300 K": 13}, "doping_at_that_power_factor_per_cm3": {"300 K": 9e+19}, "seebeck_coefficient_at_that_power_factor_microvolt_per_K": {"300 K": -162}}, "gap_of_these_bands_eV": 0.53}, "structure": {"cell": {"a": 4.235, "c": 15.069}, "sites": [["Ca", "1a", 0, 0, 0], ["Ca", "2c", 0, 0, 0.2604], ["Mg", "2d", "1/3", "2/3", 0.4369], ["Cu", "2d", "1/3", "2/3", 0.8689], ["As", "2d", "1/3", "2/3", 0.1302], ["As", "2d", "1/3", "2/3", 0.6195]], "relaxed_in": "r²SCAN", "starting_structure": "a calculated one, made by putting other elements into a structure from the Materials Project or the Crystallography Open Database and relaxing it with the learned potential PET-OMat"}, "ground_state": {"method": "r²SCAN", "program": "dft", "energy_above_hull_meV_per_atom": 10, "magnetic_order": "none"}, "notes_on_the_results": {"notes": ["The undoped crystal's own electrons and holes change the coefficient by 10 μV/K or more up to 10¹⁸ per cm³ at 600 K and up to 10¹⁹ at 900 K, and the second set's often at heavier doping and lower temperature too. Those values, of which some even have their sign reversed, hang on the gap, and on giving electrons and holes the same relaxation time. r²SCAN usually makes a gap too narrow. HSE06 gives these bands a gap of 0.87 eV.", "The bands have a gap of 0.53 eV, against a gap of 0.57 eV without spin–orbit coupling.", "The sums count the calculated bands' states within 1.2 eV of the band edges, with BoltzTraP2's limit on the Fermi function's argument (fd._FD_XMAX) set to 60. For the second set, our script finds the mean squared velocity at each energy in bins of 0.005 meV, on up to eight randomly shifted k-meshes.", "BoltzTraP2 interpolated the bands from 1,441 k-points that symmetry leaves distinct, and misses further points near the edges by about 1 meV. The crystal's lattice planes lie up to 15.1 Å apart, so each k-point near a band edge was put on a line of 16 across the zone, at right angles to those planes. As a check, the sums were repeated with lines of half as many, and with a Fourier series that is smoother from one line to the next, each time with other random shifts. That changes the given tables of Seebeck coefficients and conductivities by 1% or less, with a coefficient's size taken as at least 86 μV/K and at most 500.", "The values without an axis are for grains of all orientations side by side. It can conduct under 5% as well along c as it does at best, so the coefficient there is of little use, and a few carriers of the other sign can set it.", "The highest power factor is sought among the dopings of 10¹⁷ to 10²¹ per cm³ that give the coefficient the carriers' own sign, and leave the Fermi level within 0.5 eV of the gap. At 300, 600 and 900 K it is still rising at one of those limits. At 300 K its coefficient is under 100 μV/K in size, so the carriers' own conduction of heat would leave a poor thermoelectric.", "The remaining notes are on the crystal's structure and ground state.", "At its size, the gap in r²SCAN is typically 20 to 40% too narrow, by our tests, and can be under half the real one."]}, "run_times": {"this_property": ["r²SCAN+SOC single point with band energies, 4 runs (11 atoms, 98 k-points): from 12 s (bands at 27 k-points) to 58 s (bands at 118 k-points) on 16 vCPUs, summing to 2.0 min.", "r²SCAN+SOC single point with band energies, 5 runs (11 atoms, 98 k-points): from 76 s (bands at 241 k-points) to 5.3 min (bands at 240 k-points) on 16 vCPUs (Intel Xeon), summing to 13 min.", "BoltzTraP2, band interpolation and Boltzmann transport, 3 runs (11 atoms, 8 bands): from 63 s (729 irreducible k-points) to 89 s (1,441 irreducible k-points) on 4 vCPUs (Intel Xeon), summing to 3.7 min.", "Together these used 4.3 vCPU-hours."]}}